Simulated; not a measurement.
{"formula": "C12H16Cu3N16O2", "space_group": "C2/m", "property": "magnetic ground state among collinear orders", "method": {"name": "r²SCAN+rVV10", "program": "dft", "known_error": "On insulators without a U in our tests, it told rightly whether a magnet has a net moment or is an antiferromagnet in 124 of 135, missed measured ordered moments by 0.4 μB on average, and gave an order to 9 of 22 that really have none. Its competing phases and elements may have used one too. Put on one zero, their energies agreed within 0.13 meV per atom in nine of ten, but about one magnetic run in fifty ended in another state."}, "notes": ["The moments are spins alone, and a site's is that within a sphere whose radius is about 0.4 of its atom's shortest bond.", "A label such as Cu1 counts that element's sites, in the structure's order.", "Without a U, the gap in r²SCAN+rVV10 of a compound with moments on an open d shell can be several times too narrow."], "caution": "Some of these results are doubtful; see the notes after them.", "structure": {"cell": {"a": 7.525, "b": 17.185, "c": 7.655, "beta": 110.91}, "sites": [["Cu", "2a", 0, 0, 0], ["Cu", "4h", 0, 0.2693, 0.5], ["C", "8j", 0.0242, 0.1389, 0.7694], ["C", "8j", 0.1899, 0.4324, 0.2334], ["C", "8j", 0.2349, 0.1385, 0.8351], ["O", "4i", 0.266, 0, 0.8504], ["N", "8j", 0.0846, 0.0853, 0.19], ["N", "8j", 0.0865, 0.1923, 0.3441], ["N", "8j", 0.2328, 0.3295, 0.6306], ["N", "8j", 0.2344, 0.3939, 0.7221], ["H", "8j", 0.0363, 0.4283, 0.2], ["H", "8j", 0.2054, 0.3598, 0.012], ["H", "8j", 0.2184, 0.3094, 0.2181], ["H", "8j", 0.2566, 0.4373, 0.3863]], "relaxed_in": "r²SCAN+rVV10", "starting_structure": "a measured one from the Crystallography Open Database"}, "values": {"magnetic_order": "antiferromagnetic", "kind_of_order_is_decided_in_this_method": true, "net_moment_μB_per_formula_unit": 0.0, "site_moments_μB": {"Cu1": [0.63, -0.63], "N1": [0.05, -0.05]}, "list_of_orders": [{"order": "the ground state's order (spins opposed in none of the Cu1–Cu1 pairs at 7.52 Å, all at 7.66 Å and none at 9.38 Å)", "energy_meV_per_magnetic_atom": -1.1}, {"order": "spins opposed in none of the Cu1–Cu1 pairs at 7.52 Å, none at 7.66 Å and all at 9.38 Å", "energy_meV_per_magnetic_atom": -0.9}, {"order": "spins opposed in all of the Cu1–Cu1 pairs at 7.52 Å, none at 7.66 Å and half at 9.38 Å", "energy_meV_per_magnetic_atom": -0.5}, {"order": "spins opposed in all of the Cu1–Cu1 pairs at 7.52 Å, all at 7.66 Å and half at 9.38 Å", "energy_meV_per_magnetic_atom": -0.5}, {"order": "parallel spins", "energy_meV_per_magnetic_atom": 0}]}, "ground_state": {"method": "r²SCAN+rVV10", "program": "dft", "energy_above_hull_meV_per_atom": 281}, "notes_on_the_results": {"notes": ["By their coarse meshes of k-points, the list's energies can be several meV off.", "Spins are parallel out to 7.52 Å, and opposed in all of the Cu1–Cu1 pairs at 7.66 Å and in all at 8.61 Å. The spins form alternating (001) layers, 7.2 Å apart. With its spins parallel, the net moment is 1.00 μB per formula unit, which counts the spin outside the spheres too. The spins lie 7.5 Å or more apart and hardly couple, so they would be paramagnetic at all but the lowest temperatures.", "This is the lowest state found from seven collinear starts. The list's distances and energies, per magnetic atom, are from rougher runs with fewer k-points, on the structure relaxed from parallel spins. With the full k-points, and relaxed only where that promised a gain, this state lies 1.1 meV per magnetic atom below parallel spins. Relaxing this order promised next to no gain, so its structure is the one to which the parallel start relaxed. The list leaves out further states, from +0.1 up. The atoms that count as magnetic here are 1/3 of the Cu."]}}